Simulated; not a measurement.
{"formula": "Sr5As3F", "space_group": "I4/mcm", "property": "large polarons", "method": {"name": "r²SCAN+rVV10, by Fröhlich's model and Feynman's solution of it, from the band masses, the Born charges and the vibrations at Γ, with the response to a field in r²SCAN", "program": "dft", "known_error": "In our tests on six simple semiconductors and halides, the electrons' coupling lay within 20% of the value that follows from measurements in five (listed by Devreese, arXiv:cond-mat/0004497) and was half of it in CuCl (whose measured phonon we took from memory), and holes, edges of d or f bands and compounds of Pb, Bi or Po weren't tested."}, "notes": ["Spin–orbit coupling is left out. Where an edge is made of the levels of As, other than s levels, it can change that carrier's mass severalfold, and the other values change with the mass.", "Masses are in electron masses, at the polar phonons' energy from each band edge, and α is the Fröhlich coupling. The model leaves out short-range forces, which can trap a carrier whatever its α.", "Here k is in the reciprocal vectors of the cell that is given.", "The remaining notes are on the crystal's structure and ground state.", "The gap in r²SCAN+rVV10 is typically 20 to 30% too narrow, by our tests."], "caution": "Some of these results are doubtful; see the notes after them.", "values": {"electron_frohlich_coupling": 1.12, "electron_polaron_binding_meV": 23, "electron_polaron_mass_m_e": 0.26, "hole_frohlich_coupling": 1.82, "hole_polaron_binding_meV": 38, "hole_polaron_mass_m_e": 0.82, "mean_longitudinal_polar_phonon_meV": 20}, "structure": {"cell": {"a": 8.471, "c": 14.182}, "sites": [["Sr", "4c", 0, 0, 0], ["Sr", "16l", 0.1532, 0.6532, 0.1377], ["As", "4a", 0, 0, 0.25], ["As", "8h", 0.3456, 0.8456, 0], ["F", "4b", 0, 0.5, 0.25]], "relaxed_in": "r²SCAN+rVV10", "starting_structure": "a guess, made by putting other elements into another crystal's structure, and relaxing or resizing it with learned potentials"}, "ground_state": {"method": "r²SCAN+rVV10", "program": "dft", "energy_above_hull_meV_per_atom": 0, "magnetic_order": "none"}, "notes_on_the_results": {"notes": ["ε∞ is 7.43 and ε₀ is 24.0, and 1/ε∞ − 1/ε₀, as a mean over directions, is 0.0928. The longitudinal polar modes that screen most lie between 12 and 34 meV.", "Electrons, at Γ: the conductivity mass is 0.21, and α uses ⟨√m⟩² = 0.21. Summed over the polar modes, α is 1.12, and with a mean phonon of 20 meV the length √(ħ/2mω) is 29.6 Å. The polaron is bound by 23.3 meV, and its mass is 0.26. Another valley at a point near k = (0.5, 0.5, 0), 0.10 eV further from the gap, is left out.", "Holes, at Γ: the conductivity mass is 0.54, and α uses ⟨√m⟩² = 0.56, over 2 bands. Summed over the polar modes, α is 1.82, and with a mean phonon of 21 meV the length √(ħ/2mω) is 18.3 Å. The polaron is bound by 38.4 meV, and its mass is 0.82. With the band's anisotropy, the coupling is taken to add to the polaron's mass as α = 2.15 would in a round band. The bands' mixing, which is left out, would make the polaron heavier. By direction and band, the masses run from about 0.16 to 2.1 or more, so one mass stands for them only roughly.", "With so narrow a calculated gap, ε∞ and a light band's mass can be far off, and the polarons' values with them."]}, "run_times": {"this_property": ["r²SCAN+rVV10 finite-difference Γ-point phonons with their ground state (18 atoms, 75 k-points): 2.5 min on 16 vCPUs (AMD EPYC).", "r²SCAN DFPT permittivity and Born charges with their ground state (18 atoms, 75 k-points, further k-points of its own for the field's response): 55 s on 16 vCPUs (AMD EPYC).", "r²SCAN+rVV10 single point with band energies, 2 runs (18 atoms, 16 k-points): 10 s (bands at 20 k-points) and 18 s (bands at 49 k-points) on 16 vCPUs (AMD EPYC).", "r²SCAN+rVV10 single point with band energies, 2 runs (18 atoms, 16 k-points, bands at 14 k-points): 17 s each on 4 vCPUs (AMD EPYC).", "Together these used 64 vCPU-minutes."]}}